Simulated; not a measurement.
{"formula": "ScCu2Zn10", "space_group": "Fmmm", "property": "plasma frequency and Fermi velocity", "method": {"name": "r²SCAN", "program": "The DFT code and BoltzTraP2 26.3.1", "known_error": "In our tests on 28 metals, its plasma frequencies missed the measured ones by 13% in the median and were mostly too high, most of all in the magnets Fe and FeSn, at 1.7 and 2.6 times the measured."}, "notes": ["BoltzTraP2 interpolated the bands from 3541 irreducible k-points. The sums over the Fermi surface are at 300 K, without spin–orbit coupling. The plasma frequency is Drude's, unscreened. All electrons are taken to have one mean free path λ, which isn't calculated. Correlations that make electrons heavier are left out."], "structure": {"cell": {"a": 4.96, "b": 12.2, "c": 12.231}, "sites": [["Sc", "4a", 0, 0, 0], ["Cu", "8e", 0.25, 0.25, 0], ["Zn", "8d", 0.25, 0, 0.25], ["Zn", "16m", 0, 0.1088, 0.3949], ["Zn", "16m", 0, 0.1775, 0.1702]], "relaxed_in": "r²SCAN", "starting_structure": "a calculated one from the Alexandria database"}, "values": {"plasma_frequency_eV": 5.33, "rms_fermi_velocity_1e5_m_per_s": 6.72, "resistivity_times_mean_free_path_1e-16_ohm_m2": 12.7, "lowest_plasma_frequency_eV": 5.04, "highest_plasma_frequency_eV": 5.79, "resistivity_times_mean_free_path_along_best_axis_1e-16_ohm_m2": 11.7, "resistivity_times_mean_free_path_along_worst_axis_1e-16_ohm_m2": 13.6}, "ground_state": {"method": "r²SCAN", "program": "dft", "energy_above_hull_meV_per_atom": 8, "magnetic_order": "none"}, "notes_on_the_results": {"notes": ["The plasma frequency is 5.79 eV along a, 5.13 along c and 5.04 along b, with a root mean square of 5.33. On their own k-mesh, these sums have 0.34 states per eV and atom at the Fermi level.", "The resistivity times λ is 11.7 × 10⁻¹⁶ Ω m² along a, 12.9 along c and 13.6 along b, with a harmonic mean of 12.7."]}, "run_times": {"this_property": ["r²SCAN single point with band energies, 11 runs (13 atoms, 256 k-points): from 12 s (bands at 82 k-points) to 41 s (bands at 1,180 k-points) on 16 vCPUs (AMD EPYC), summing to 5.3 min.", "BoltzTraP2, band interpolation and Boltzmann transport, 4 runs (13 atoms, 7 bands): from 8 s (82 irreducible k-points) to 16 s (1,323 irreducible k-points) on 4 vCPUs (AMD EPYC), summing to 44 s.", "BoltzTraP2, band interpolation and Boltzmann transport (13 atoms, 7 bands, 3,541 irreducible k-points): 67 s on 32 vCPUs (AMD EPYC).", "Together these used 2.0 vCPU-hours."]}}